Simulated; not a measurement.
{"material": "amorphous SiO₂/largely crystalline HfO₂ with an oxide layer of 75% Gd and 25% V", "family": "dipole layers between amorphous silica and largely crystalline hafnia", "design": {"dopant": "V", "codopant": "Gd", "share": 75}, "added_cations_1e14_per_cm2": {"Gd": 5.44, "V": 1.81}, "method": "Learned potentials made this structure. NEP89 quenched the two films, and PET-MAD relaxed them, and then, with every mass set to 25 u, melted the middle of the stack at 5000 K, held it at 3200 K for 4.5 ps, cooled it to 1400 K in 9 ps and then to 100 K, and relaxed it. r²SCAN in VASP at 420 eV (PAW, Γ point, dipole correction) then relaxed it for up to 12 steps, towards 0.12 eV/Å. Atoms tagged 0 stayed where the potentials put them, and those tagged 2 moved as one body. A threshold shift is the vacuum step of a blank, which is the same stack with a layer of HfO₂, less this stack's. The learned potential is poor for open 4f shells, so it melted Y in place of Gd, and only the DFT relaxation tells the two apart. There Gd is trivalent, with its 4f electrons held in the core, so their levels are left out of the gap. Our DFT code has no PAW file of Eu, Gd or Yb with 4f in the core, so VASP calculated these cells. The undoped ones are our DFT code's.", "check_against_measurements": "This method missed its check: for six elements, differences between mean shifts were 0.32 V off, where 0.25 was allowed and predicting no change gives 0.44. That supports a large change's direction, and not its size. The other quantities are unchecked. Measured with Gd alone, in other stacks: about −0.35 V from a cap of unknown dose, though +0.11 V without the gate's silicon overlayer (Caraveo-Frescas et al., Applied Physics Letters, 2012). No measured shift was compared for V.", "limits": "There is no silicon channel, gate metal or fixed charge, and the layer was put at the interface by hand. The potentials have no explicit long-range electrostatics. PET-MAD's energies favour large dipoles more than r²SCAN's do, so it probably exaggerates differences between layers. The slab's free faces can set its gap. The melt's height is fixed by an assumed volume for each oxide, which the added thickness mostly repeats.", "note": "This is one small glass. Its step scatters from glass to glass by 0.6 to 1.2 V, depending on the layer, so only the mean of many is a prediction. A state's shares are of its weight inside VASP's PAW spheres, and another division would give other shares.", "zero_of_the_shifts": "The blank only adds HfO₂ to HfO₂, which should shift nothing, yet its vacuum step lies 0.26 ± 0.05 V from that of the stack with no layer, for an unknown cause. So the zero of these shifts is unsure by about that much, and those from the blank were mostly more negative than the measured ones.", "threshold_shift_of_all_cells_V": {"mean": -0.349, "standard_error": 0.066, "cells": 128, "mean_from_the_stack_with_no_layer": -0.084}, "r2SCAN": {"vacuum_step_hafnia_less_silica_eV": 0.37, "slab_gap_eV": 1.245, "highest_filled_state_shares": {"O": 0.94, "Si": 0.0, "Hf": 0.06, "Gd": 0.0, "V": 0.0}, "lowest_empty_state_shares": {"O": 0.14, "Si": 0.0, "Hf": 0.02, "Gd": 0.03, "V": 0.81}, "threshold_shift_V": -1.895, "largest_force_left_eV_per_angstrom": 0.112, "dopants": {"Gd": {"effective_coordination_number": 5.66, "oxygen_bond_angstrom": 2.316, "share_of_its_oxygens_on_Si": 0.5, "share_of_its_oxygens_on_Hf": 0.5}, "V": {"effective_coordination_number": 4.08, "oxygen_bond_angstrom": 1.742, "share_of_its_oxygens_on_Si": 0.22, "share_of_its_oxygens_on_Hf": 0.44}}, "Si_O_Si_bridges": 40, "oxygens_on_one_Si": 16, "O_O_bonds": 0}, "structure_from_the_learned_potentials": {"cell_angstrom": [10.5, 10.5, 29.0], "elements": "O Si Si O O O Si O O O O Si O Si Si O Si Si O O O Si Si O O O O O O O O O Si O O O Si Si O O O Si O O O O Si O Si O Si O O O O Si O O Si Si O O Si Si O O Si O Si O O O Hf O O Hf O O Hf O O O Hf Hf Hf O O Hf O O Hf O O Hf O O O Hf O O O O O O Hf Hf O O O O O O O O O O O Hf Hf O O O O O O Hf Hf O O Hf O O Hf Hf Hf O O O O Hf O Hf Hf Hf O Gd O O O V O O Gd O O Gd O O O V O Gd Gd O Gd O", "tags": "1101111001111010111110111011011110010100000000110000011001111100100100001221221122211221221112221111111221112112122212211121221222112222211112211111111111111111111111", "positions_angstrom": [[1.415, 2.534, 9.561], [1.642, 7.982, 9.189], [0.545, 3.571, 8.632], [3.508, 3.456, 11.036], [10.485, 4.663, 9.68], [10.401, 3.556, 14.156], [7.151, 2.529, 10.479], [4.433, 6.752, 5.045], [5.133, 9.379, 5.54], [9.779, 10.384, 10.55], [4.865, 5.497, 9.299], [9.066, 8.221, 13.812], [1.477, 2.51, 12.344], [8.955, 9.348, 6.681], [7.18, 1.563, 18.766], [5.259, 4.156, 5.1], [3.456, 9.826, 11.0], [9.277, 10.424, 12.117], [2.982, 0.862, 11.013], [9.795, 1.245, 12.942], [9.975, 5.868, 11.901], [8.358, 6.497, 7.935], [7.066, 10.254, 15.014], [7.059, 2.924, 12.035], [5.881, 1.629, 9.967], [4.256, 7.725, 7.482], [8.617, 6.443, 9.53], [0.335, 7.412, 9.89], [6.817, 6.023, 7.858], [4.42, 7.258, 14.599], [9.965, 9.128, 12.808], [1.566, 1.75, 17.739], [5.868, 0.17, 9.26], [9.848, 2.943, 7.657], [9.446, 10.3, 7.895], [8.529, 0.837, 18.08], [4.066, 5.213, 5.479], [2.348, 2.368, 10.949], [5.896, 3.523, 7.511], [5.955, 1.586, 5.585], [10.474, 4.151, 5.368], [6.244, 3.152, 5.965], [1.408, 8.662, 7.718], [2.59, 8.597, 5.477], [10.284, 9.016, 5.756], [8.441, 7.936, 7.255], [10.006, 6.077, 10.33], [8.427, 1.857, 9.713], [6.064, 0.06, 6.199], [7.864, 3.404, 5.778], [1.165, 8.214, 6.185], [2.559, 4.74, 5.031], [1.379, 4.453, 7.534], [7.352, 10.009, 9.339], [7.336, 1.308, 14.91], [1.242, 4.994, 5.982], [0.971, 6.608, 6.014], [2.555, 6.631, 9.094], [0.494, 2.129, 13.58], [8.804, 0.281, 9.327], [4.937, 9.724, 10.208], [6.835, 4.065, 9.873], [9.262, 3.897, 6.443], [3.867, 6.323, 8.272], [7.678, 10.335, 12.175], [5.434, 0.229, 7.699], [4.122, 8.143, 5.884], [2.378, 9.049, 10.113], [6.134, 4.733, 8.572], [9.126, 5.378, 7.085], [7.634, 10.082, 6.042], [3.843, 5.244, 7.078], [5.602, 6.73, 18.937], [5.525, 7.74, 22.152], [5.524, 10.463, 21.959], [4.543, 5.137, 15.206], [9.024, 7.739, 22.151], [7.276, 5.253, 23.914], [1.876, 0.182, 16.498], [5.688, 1.117, 18.32], [9.027, 10.463, 21.959], [0.274, 2.812, 23.964], [9.025, 3.96, 23.541], [9.392, 0.147, 19.957], [8.664, 9.349, 17.216], [3.774, 5.254, 23.914], [9.023, 2.489, 22.151], [0.792, 7.568, 16.407], [3.774, 8.062, 23.966], [7.274, 2.812, 23.969], [9.099, 7.022, 19.497], [1.288, 4.161, 18.578], [7.215, 6.69, 20.19], [9.026, 9.209, 23.542], [0.275, 8.062, 23.965], [0.276, 0.004, 23.916], [7.474, 1.152, 20.289], [2.881, 5.292, 18.082], [3.766, 3.428, 18.665], [2.344, 8.783, 15.827], [5.375, 8.573, 18.381], [8.365, 8.974, 19.186], [3.853, 0.711, 16.231], [0.274, 5.254, 23.914], [2.025, 3.959, 23.54], [4.44, 10.12, 19.561], [3.155, 3.882, 16.19], [3.855, 6.108, 19.654], [7.274, 0.002, 23.916], [2.868, 9.783, 18.364], [10.118, 7.281, 14.632], [9.026, 5.213, 21.956], [3.258, 5.309, 13.526], [2.026, 10.462, 21.959], [5.525, 5.214, 21.958], [5.525, 2.489, 22.153], [4.479, 6.195, 17.033], [5.525, 3.96, 23.541], [7.274, 6.625, 22.44], [6.774, 9.766, 16.567], [7.772, 7.566, 13.166], [0.365, 6.867, 20.343], [2.025, 2.488, 22.151], [6.965, 5.836, 17.599], [3.775, 2.813, 23.967], [3.774, 1.373, 22.442], [4.501, 2.449, 17.065], [7.275, 8.061, 23.968], [2.024, 5.213, 21.958], [2.025, 9.209, 23.541], [0.264, 1.607, 20.265], [3.538, 1.303, 20.252], [0.274, 6.624, 22.44], [5.526, 9.21, 23.542], [0.273, 1.374, 22.441], [2.024, 7.74, 22.149], [3.775, 0.003, 23.917], [4.781, 6.772, 11.827], [9.197, 5.053, 18.764], [1.917, 8.245, 19.843], [0.397, 9.437, 19.724], [7.274, 1.374, 22.442], [3.774, 6.625, 22.44], [1.99, 2.483, 19.56], [1.149, 1.502, 14.971], [6.195, 8.761, 12.285], [1.232, 5.649, 15.938], [8.794, 3.964, 16.297], [3.73, 8.661, 20.583], [3.575, 7.107, 13.042], [0.084, 9.69, 16.741], [5.801, 9.604, 14.276], [0.716, 3.512, 16.415], [5.756, 3.544, 16.015], [8.498, 9.344, 14.955], [4.588, 8.886, 16.199], [5.903, 4.729, 13.779], [1.833, 7.133, 18.123], [3.86, 9.113, 12.393], [8.018, 4.509, 17.732], [9.467, 7.456, 17.478], [7.489, 3.296, 14.308], [0.795, 5.616, 13.54], [1.963, 7.345, 12.753], [5.145, 4.574, 11.709], [7.214, 3.162, 18.524]]}, "structure_after_r2SCAN": {"cell_angstrom": [10.5, 10.5, 29.0], "elements": "O Si Si O O O Si O O O O Si O Si Si O Si Si O O O Si Si O O O O O O O O O Si O O O Si Si O O O Si O O O O Si O Si O Si O O O O Si O O Si Si O O Si Si O O Si O Si O O O Hf O O Hf O O Hf O O O Hf Hf Hf O O Hf O O Hf O O Hf O O O Hf O O O O O O Hf Hf O O O O O O O O O O O Hf Hf O O O O O O Hf Hf O O Hf O O Hf Hf Hf O O O O Hf O Hf Hf Hf O Gd O O O V O O Gd O O Gd O O O V O Gd Gd O Gd O", "tags": "1101111001111010111110111011011110010100000000110000011001111100100100001221221122211221221112221111111221112112122212211121221222112222211112211111111111111111111111", "positions_angstrom": [[1.383, 2.521, 9.551], [1.618, 7.988, 9.186], [0.545, 3.571, 8.632], [3.495, 3.455, 10.934], [10.468, 4.668, 9.658], [10.161, 3.519, 14.02], [7.153, 2.542, 10.452], [4.433, 6.752, 5.045], [5.133, 9.379, 5.54], [9.799, 10.314, 10.461], [4.868, 5.499, 9.288], [8.986, 8.091, 13.631], [1.416, 2.706, 12.313], [8.955, 9.348, 6.681], [6.99, 1.629, 18.45], [5.259, 4.156, 5.1], [3.362, 9.875, 10.983], [9.305, 10.336, 12.024], [2.861, 0.89, 11.103], [9.882, 1.146, 12.779], [9.913, 5.858, 11.874], [8.358, 6.497, 7.935], [7.022, 10.244, 14.779], [7.044, 2.925, 11.998], [5.875, 1.661, 9.93], [4.256, 7.725, 7.482], [8.588, 6.449, 9.528], [0.31, 7.39, 9.85], [6.817, 6.023, 7.858], [4.328, 7.285, 14.488], [9.936, 8.999, 12.672], [1.632, 1.842, 17.558], [5.841, 0.197, 9.256], [9.848, 2.943, 7.657], [9.446, 10.3, 7.895], [8.361, 0.923, 17.783], [4.066, 5.213, 5.479], [2.301, 2.416, 10.944], [5.896, 3.523, 7.511], [5.955, 1.586, 5.585], [10.474, 4.151, 5.368], [6.244, 3.152, 5.965], [1.408, 8.662, 7.718], [2.59, 8.597, 5.477], [10.284, 9.016, 5.756], [8.441, 7.936, 7.255], [9.974, 6.073, 10.315], [8.42, 1.836, 9.696], [6.064, 0.06, 6.199], [7.864, 3.404, 5.778], [1.165, 8.214, 6.185], [2.559, 4.74, 5.031], [1.379, 4.453, 7.534], [7.312, 9.998, 9.337], [7.411, 1.272, 14.704], [1.242, 4.994, 5.982], [0.971, 6.608, 6.014], [2.568, 6.66, 9.106], [0.407, 2.153, 13.485], [8.78, 0.264, 9.311], [4.838, 9.802, 10.174], [6.881, 4.071, 9.836], [9.262, 3.897, 6.443], [3.867, 6.323, 8.272], [7.705, 10.313, 12.085], [5.434, 0.229, 7.699], [4.122, 8.143, 5.884], [2.299, 9.107, 10.083], [6.134, 4.733, 8.572], [9.126, 5.378, 7.085], [7.634, 10.082, 6.042], [3.843, 5.244, 7.078], [5.373, 6.769, 18.758], [5.327, 7.857, 21.802], [5.326, 10.58, 21.609], [4.452, 5.131, 15.106], [8.827, 7.856, 21.801], [7.079, 5.371, 23.563], [1.77, 0.193, 16.375], [5.499, 1.186, 17.996], [8.829, 10.58, 21.609], [0.076, 2.93, 23.613], [8.827, 4.078, 23.19], [9.232, 0.278, 19.637], [8.557, 9.383, 16.984], [3.576, 5.371, 23.564], [8.825, 2.606, 21.801], [0.65, 7.637, 16.188], [3.576, 8.179, 23.616], [7.076, 2.929, 23.619], [8.896, 7.1, 19.249], [1.097, 4.248, 18.4], [7.02, 6.785, 19.925], [8.828, 9.327, 23.192], [0.077, 8.179, 23.615], [0.078, 0.122, 23.566], [7.242, 1.172, 19.97], [2.638, 5.436, 17.884], [3.579, 3.609, 18.489], [2.194, 8.826, 15.602], [5.27, 8.618, 18.224], [8.263, 9.056, 18.954], [3.681, 0.758, 15.916], [0.076, 5.372, 23.564], [1.827, 4.077, 23.19], [4.405, 10.212, 19.399], [2.965, 3.928, 15.954], [3.567, 6.307, 19.478], [7.077, 0.12, 23.566], [2.855, 9.856, 18.063], [10.016, 7.154, 14.467], [8.828, 5.331, 21.606], [3.29, 5.297, 13.348], [1.828, 10.58, 21.609], [5.327, 5.331, 21.608], [5.327, 2.606, 21.803], [4.31, 6.192, 16.91], [5.327, 4.077, 23.19], [7.076, 6.742, 22.09], [6.686, 9.792, 16.338], [7.694, 7.471, 12.941], [0.177, 7.076, 20.027], [1.827, 2.605, 21.801], [6.783, 5.934, 17.389], [3.577, 2.93, 23.616], [3.576, 1.491, 22.092], [4.164, 2.486, 16.89], [7.077, 8.179, 23.618], [1.826, 5.331, 21.607], [1.827, 9.327, 23.191], [0.083, 1.749, 19.952], [3.404, 1.389, 19.943], [0.076, 6.741, 22.089], [5.328, 9.327, 23.192], [0.075, 1.491, 22.091], [1.826, 7.857, 21.799], [3.577, 0.121, 23.567], [4.741, 6.828, 11.69], [9.028, 5.125, 18.607], [1.754, 8.433, 19.578], [0.3, 9.676, 19.289], [7.076, 1.491, 22.092], [3.576, 6.742, 22.09], [1.864, 2.64, 19.413], [1.052, 1.573, 14.873], [6.162, 8.748, 12.095], [1.172, 5.699, 15.85], [8.679, 4.046, 16.154], [3.544, 8.835, 20.36], [3.528, 7.182, 12.919], [-0.057, 9.738, 16.451], [5.733, 9.655, 14.039], [0.553, 3.521, 16.311], [5.528, 3.495, 15.905], [8.382, 9.224, 14.744], [4.456, 9.021, 16.048], [5.899, 4.803, 13.757], [1.669, 7.29, 17.894], [3.76, 9.098, 12.339], [7.84, 4.604, 17.559], [9.314, 7.503, 17.242], [7.504, 3.331, 14.229], [0.828, 5.501, 13.437], [1.885, 7.308, 12.639], [5.098, 4.624, 11.716], [7.054, 3.24, 18.329]]}, "run_times": ["melt and quench of 2 cells with the learned potential PET-MAD, 64 runs (166 atoms): 2,123 to 7,068 s each on 4 vCPUs (AMD EPYC, Intel Xeon).", "r²SCAN relaxation in VASP, 128 runs (166 atoms): 1,186 to 7,533 s each on 16 vCPUs (AMD EPYC, Intel Xeon).", "HSE06 single point in VASP, 4 runs (166 atoms): 1,596 to 2,105 s each on 16 vCPUs (AMD EPYC)."]}